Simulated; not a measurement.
{"formula": "LiTaO3", "space_group": "R3c", "property": "a dopant's or impurity's charge states, levels and formation energy", "of": {"defect": "interstitial Pt"}, "series": ["Guests between the atoms in LiTaO3 (R3c)", "Pt between the atoms in different crystals"], "results": {"r²SCAN": {"method": {"name": "r²SCAN supercell at one k-point, searched from several starting structures in PBEsol, corrected for its size, and set against HSE06's band edges, with the energies of the states that are stable or nearly so from a larger supercell of 190 atoms", "program": "VASP 6.6.1 for the supercells and the alignment of the band edges, and our DFT code for the host's permittivities, gap in HSE06 and competing phases, with our own scripts for the search, the relaxations and the size correction", "known_error": "As it's run here, against 10 measured levels of interstitials (all in Si or Ge), this method was 0.08 eV off on average, or 7% of the gap (18% at worst), where guessing mid-gap is 27% off. Any that it didn't find in the gap (2) count as at its edge. That passed our mark. As it's run here, against 33 measured levels of 4d and 5d metals on a site (21 in Si or Ge), this method was 0.18 eV off on average, or 14% of the gap (35% at worst), and mostly too high, where guessing mid-gap is 26% off. Any that it didn't find in the gap (5) count as at its edge. That passed our mark. The tests of the method as it's run here weren't blind: the calculation, and our rules for which values count, were refined after results on those cases had been seen, though nothing was fitted to them. Formation energies were checked only for 8 interstitial 3d metals in Si, and were 0.43 eV (16%) from measured ones on average, and mostly too low.", "formation_energies": "They are VASP's, all lowered by 0.17 eV, which is our DFT code's difference from it on single points at a charge of +4, each with its own elements. That is because VASP's PAW files here are lighter. At a charge of −2 the shifted energy still lies about 0.13 eV below our DFT code's."}, "values": {"host_band_gap_in_HSE06_eV": 5.44, "stable_charges": [6, 5, 4, 2, 0, -2], "further_charges_may_be_stable": true, "transition_levels": [{"charges": "+6/+5", "above_valence_band_eV": 0.56, "below_conduction_band_eV": 4.88}, {"charges": "+5/+4", "above_valence_band_eV": 0.74, "below_conduction_band_eV": 4.7}, {"charges": "+4/+2", "above_valence_band_eV": 3.17, "below_conduction_band_eV": 2.27}, {"charges": "+2/0", "above_valence_band_eV": 3.36, "below_conduction_band_eV": 2.08}, {"charges": "0/-2", "above_valence_band_eV": 4.75, "below_conduction_band_eV": 0.69}], "formation_energy_with_fermi_level_at_valence_band_top_eV": {"+6": -9.42, "+5": -8.86, "+4": -8.12, "+3": -4.91, "+2": -1.79, "+1": 1.82, "0": 4.93, "-1": 9.71, "-2": 14.42}, "formation_energy_with_fermi_level_in_mid_gap_eV": 2.75, "growth_for_these_energies": {"favours_the_defect": "most", "chemical_potentials_from_elements_at_0_K_eV": {"Pt": 0.0}, "in_equilibrium_with": ["elemental Pt"]}, "unpaired_electrons": {"+6": 2, "+5": 1, "+4": 0, "+2": 0, "0": 0, "-2": 0}, "capture_of_a_carrier": {"charge_before": 0, "captures": "hole", "zero_phonon_line_eV": 3.11, "relaxation_energy_eV": 1.44, "mean_phonon_energy_meV": null, "huang_rhys_factor": null, "classical_barrier_to_nonradiative_capture_eV": null, "emission_peak_if_radiative_eV": 1.67, "emission_width_at_300_K_eV": 0.71}}, "bader_charges": {"method": "Bader's partition of r²SCAN's density in our DFT code, on VASP's structures and spins, in units of e. They are usually much smaller than formal charges.", "by_the_cell's_charge": {"+6": {"guest": 1.92, "nearest_neighbours": [{"element": "O", "count": 6, "mean_charge": -1.07, "in_the_perfect_crystal": -1.32}]}, "+5": {"guest": 1.79, "nearest_neighbours": [{"element": "O", "count": 6, "mean_charge": -1.12, "in_the_perfect_crystal": -1.32}]}, "+4": {"guest": 1.6, "nearest_neighbours": [{"element": "O", "count": 6, "mean_charge": -1.18, "in_the_perfect_crystal": -1.32}]}, "+2": {"guest": 0.9, "nearest_neighbours": [{"element": "O", "count": 5, "mean_charge": -1.23, "in_the_perfect_crystal": -1.32}]}, "0": {"guest": -0.06, "nearest_neighbours": [{"element": "O", "count": 3, "mean_charge": -1.21, "in_the_perfect_crystal": -1.32}]}, "−2": {"guest": -0.79, "nearest_neighbours": [{"element": "Li", "count": 2, "mean_charge": 0.88, "in_the_perfect_crystal": 0.91}, {"element": "Ta", "count": 3, "mean_charge": 2.88, "in_the_perfect_crystal": 3.05}, {"element": "O", "count": 3, "mean_charge": -1.27, "in_the_perfect_crystal": -1.32}]}}}, "second_code": {"method": "Our DFT code repeated the stable states in r²SCAN as single points on VASP's structures and spins, with its own PAW files and its own energies of the elements. It then searched each for a lower electronic state, with the spin free and the atoms held. The structures, the band edges, any change in a larger supercell and any hydrogen-like estimate are taken from the first calculation, so those aren't checked.", "levels_above_valence_band": {"(+6/+5)": {"VASP_eV": 0.56, "dft_eV": 0.6, "difference_as_percent_of_the_gap": 0.8}, "(+5/+4)": {"VASP_eV": 0.74, "dft_eV": 0.79, "difference_as_percent_of_the_gap": 0.8}, "(+4/+2)": {"VASP_eV": 3.17, "dft_eV": 3.19, "difference_as_percent_of_the_gap": 0.5}, "(+2/0)": {"VASP_eV": 3.36, "dft_eV": 3.36, "difference_as_percent_of_the_gap": 0.1}, "(0/−2)": {"VASP_eV": 4.75, "dft_eV": 4.78, "difference_as_percent_of_the_gap": 0.6}}, "formation_energy_from_the_elements_in_mid_gap": {"VASP_eV": 2.92, "dft_eV": 2.75, "difference_as_percent": -5.8}, "search_by_charge": {"+6": "It found no state more than 0.05 eV lower.", "+5": "It found no state more than 0.05 eV lower.", "+4": "It found no state more than 0.05 eV lower.", "+2": "It found no state more than 0.05 eV lower.", "0": "It found no state more than 0.05 eV lower.", "−2": "It found no state more than 0.05 eV lower."}}, "g0w0": {"method": "Our DFT code ran G₀W₀ from r²SCAN, without spin–orbit coupling, on the host's own cell, with a k-mesh of 3×3×3, and on the defect's closed shells, with the supercell's 80 sites and one k-point. A closed shell's quasiparticle gives the level with the atoms held, and our own code corrects that for the cell's size, taking its charge as a point. VASP's energy of the relaxation that follows is added where an electron leaves, and subtracted where one arrives. A level that takes several electrons at once is the mean of its steps. These levels weren't converged in the cell's size or checked against measurements, and a d or f level can depend strongly on the functional from which G₀W₀ starts.", "host's_gap_eV": 5.8, "levels": {"(+5/+4)": {"r²SCAN's_level_as_percent_of_HSE06's_gap": 14, "G₀W₀'s_level_above_its_valence_band_eV": 0.48, "as_percent_of_its_gap": 8, "steps": [{"from_charge": 4, "to_charge": 5, "G₀W₀'s_level_with_the_atoms_held_eV": -0.11, "r²SCAN's_relaxation_energy_eV": 0.72, "change_in_a_larger_supercell_eV": -0.14}]}, "(+4/+2)": {"r²SCAN's_level_as_percent_of_HSE06's_gap": 58, "G₀W₀'s_level_above_its_valence_band_eV": 3.24, "as_percent_of_its_gap": 56, "steps": [{"from_charge": 4, "to_charge": 3, "G₀W₀'s_level_with_the_atoms_held_eV": 4.5, "r²SCAN's_relaxation_energy_eV": 1.29, "change_in_a_larger_supercell_eV": 0.1}, {"from_charge": 2, "to_charge": 3, "G₀W₀'s_level_with_the_atoms_held_eV": 1.85, "r²SCAN's_relaxation_energy_eV": 1.39, "change_in_a_larger_supercell_eV": -0.06}]}, "(+2/0)": {"r²SCAN's_level_as_percent_of_HSE06's_gap": 62, "G₀W₀'s_level_above_its_valence_band_eV": 3.48, "as_percent_of_its_gap": 60, "steps": [{"from_charge": 2, "to_charge": 1, "G₀W₀'s_level_with_the_atoms_held_eV": 5.13, "r²SCAN's_relaxation_energy_eV": 1.29, "further_fall_to_the_orientation_as_found_eV": -0.06, "note": "That relaxation is to the final state as relaxed again from its copy nearest the initial structure. The further fall is probably an artefact of this supercell and its k-point. It enters the level as a relaxation does, since the larger supercell's change counts from the orientation as found.", "change_in_a_larger_supercell_eV": -0.09}, {"from_charge": 0, "to_charge": 1, "G₀W₀'s_level_with_the_atoms_held_eV": 1.77, "r²SCAN's_relaxation_energy_eV": 1.44, "change_in_a_larger_supercell_eV": -0.05}]}}}}, "HSE06": {"method": {"name": "HSE06 supercell at one k-point, with the atoms relaxed from where r²SCAN left them after a search in PBEsol, and corrected for its size, with r²SCAN's changes of energy in a larger supercell of 190 atoms", "program": "Our DFT code, after the semilocal runs in VASP 6.6.1, with our own scripts for the search, the relaxations and the size correction", "known_error": "As it's run here, against 9 measured levels of interstitials (all in Si or Ge), this method was 0.13 eV off on average, or 12% of the gap (28% at worst), where guessing mid-gap is 26% off. Any that it didn't find in the gap (2) count as at its edge. That missed our pass mark, since it lacked over a fifth of the levels. It gave no value for 1 more. As it's run here, against 33 measured levels of 4d and 5d metals on a site (21 in Si or Ge), this method was 0.12 eV off on average, or 10% of the gap (32% at worst), and mostly too high, where guessing mid-gap is 26% off. Any that it didn't find in the gap (6) count as at its edge. That passed our mark. The tests of the method as it's run here weren't blind: the calculation, and our rules for which values count, were refined after results on those cases had been seen, though nothing was fitted to them."}, "values": {"host_band_gap_eV": 5.43, "stable_charges": [6, 5, 4, 2, 0, -1, -2], "further_charges_may_be_stable": true, "transition_levels": [{"charges": "+6/+5", "above_valence_band_eV": 0.3, "below_conduction_band_eV": 5.13}, {"charges": "+5/+4", "above_valence_band_eV": 0.5, "below_conduction_band_eV": 4.92}, {"charges": "+4/+2", "above_valence_band_eV": 3.18, "below_conduction_band_eV": 2.25}, {"charges": "+2/0", "above_valence_band_eV": 3.42, "below_conduction_band_eV": 2.01}, {"charges": "0/-1", "above_valence_band_eV": 4.91, "below_conduction_band_eV": 0.52}, {"charges": "-1/-2", "above_valence_band_eV": 4.99, "below_conduction_band_eV": 0.44}]}}, "DD-RSH-CAM": {"method": {"name": "DD-RSH-CAM supercell at one k-point, with the atoms relaxed from where r²SCAN left them after a search in PBEsol, and corrected for its size, with r²SCAN's changes of energy in a larger supercell of 190 atoms", "program": "Our DFT code, after the semilocal runs in VASP 6.6.1, with our own scripts for the search, the relaxations and the size correction", "known_error": "As it's run here, against 9 measured levels of interstitials (all in Si or Ge), this method was 0.23 eV off on average, or 20% of the gap (54% at worst), and mostly too high, where guessing mid-gap is 26% off. Any that it didn't find in the gap (2) count as at its edge. That missed our pass mark, since it lacked over a fifth of the levels. It gave no value for 1 more. As it's run here, against 31 measured levels of 4d and 5d metals on a site (21 in Si or Ge), this method was 0.17 eV off on average, or 13% of the gap (32% at worst), and mostly too high, where guessing mid-gap is 25% off. Any that it didn't find in the gap (6) count as at its edge. That passed our mark. It gave no value for 2 more. The tests of the method as it's run here weren't blind: the calculation, and our rules for which values count, were refined after results on those cases had been seen, though nothing was fitted to them."}, "values": {"host_band_gap_eV": 6.54, "stable_charges": [6, 5, 4, 2, 0, -1, -2], "further_charges_may_be_stable": true, "transition_levels": [{"charges": "+6/+5", "above_valence_band_eV": 1.16, "below_conduction_band_eV": 5.38}, {"charges": "+5/+4", "above_valence_band_eV": 1.29, "below_conduction_band_eV": 5.25}, {"charges": "+4/+2", "above_valence_band_eV": 3.89, "below_conduction_band_eV": 2.65}, {"charges": "+2/0", "above_valence_band_eV": 4.2, "below_conduction_band_eV": 2.34}, {"charges": "0/-1", "above_valence_band_eV": 5.7, "below_conduction_band_eV": 0.84}, {"charges": "-1/-2", "above_valence_band_eV": 5.9, "below_conduction_band_eV": 0.64}]}}}, "formation_energy_from_the_elements_in_mid_gap": {"about": "The guest comes from its element at 0 K, and any atom that it replaces returns to its own, so no compound limits their chemical potentials. The Fermi level is in the middle of HSE06's gap, and each method has its own lowest charge there. The elements have r²SCAN's structures and magnetic orders in each method, but for weak moments and moves worth under 0.05 eV, and any change that r²SCAN found in a larger supercell is added in each. Unless it's noted otherwise, the r²SCAN and rev-vdW-DF2 values are VASP's, shifted by our DFT code's difference from it on single points in r²SCAN. The HSE06 value comes from the same code and supercells as its levels, with no dispersion forces. The rev-vdW-DF2 value comes from single points in VASP on r²SCAN's structures and spins, at each charge within 0.5 eV of the lowest in r²SCAN. HSE06's and rev-vdW-DF2's formation energies haven't been checked against measurements. HSE06's value rests on elemental Pt, and a hybrid is poorly suited to a metal with partly filled d bands.", "r²SCAN": {"program": "VASP, shifted towards our DFT code", "charge": 4, "energy_eV": 2.75}, "HSE06": {"program": "our DFT code", "charge": 4, "energy_eV": 2.5, "by_charge_with_fermi_level_at_valence_band_top_eV": {"+6": -9.15, "+5": -8.85, "+4": -8.35, "+2": -1.99, "0": 4.85, "−1": 9.76, "−2": 14.75}}, "rev-vdW-DF2": {"program": "VASP, shifted towards our DFT code", "charge": 4, "energy_eV": 2.9}, "agreement": {"on_the_sign": "they agree", "spread_eV": 0.4, "spread_as_percent_of_the_mean_size": 15}}, "explaining_quantities": {"about": "These are for the first supercell, and the charges that came out stable, except those whose energy is only an estimate. Each functional relaxes from the last one's structure, and stops once it's predicted to gain under 8 meV more (16 in r²SCAN, after its first step), so distances may be a few hundredths of an Å off its own minimum, or still the last one's. One k-point can split bonds that should be equal, by as much as 6% for a soft centre in a narrow gap, and so a splitting of that size doesn't show a real distortion. A guest's move off its site may be false too. Orbitals are Kohn–Sham ones at the supercell's one k-point, which misses the band edges, and count from that functional's own valence-band top with no correction for the cell's charge, so they aren't transition levels. The nearest atoms needn't all be bonded.", "host_band_edges_on_r²SCAN's_structure_with_the_mean_potentials_aligned": {"r²SCAN": {"valence_band_top_eV": 0.0, "conduction_band_bottom_eV": 4.33}, "HSE06": {"valence_band_top_eV": -0.72, "conduction_band_bottom_eV": 4.71}}, "host_static_permittivity_in_r²SCAN_principal_values": [34.2, 39.5, 39.5], "r²SCAN": {"moments_and_shares": "within VASP's atomic spheres", "by_charge": {"+6": {"nearest_atoms_Å": {"O": [1.91, 1.96, 1.96, 1.99, 2.01, 2.02]}, "largest_move_of_a_host_atom_Å": 3.11, "the_cell's_moment_μB": 2, "moment_on_the_guest_μB": 0.55, "highest_filled_orbital": {"eV": 0.14, "percent_on_the_guest": 23}, "lowest_empty_orbital": {"eV": 0.45, "percent_on_the_guest": 32}}, "+5": {"nearest_atoms_Å": {"O": [1.94, 1.98, 2.0, 2.01, 2.02, 2.04]}, "largest_move_of_a_host_atom_Å": 3.11, "the_cell's_moment_μB": 1, "moment_on_the_guest_μB": 0.34, "highest_filled_orbital": {"eV": 0.21}, "lowest_empty_orbital": {"eV": 0.62, "percent_on_the_guest": 39}}, "+4": {"nearest_atoms_Å": {"O": [2.02, 2.02, 2.02, 2.04, 2.05, 2.06]}, "largest_move_of_a_host_atom_Å": 3.12, "the_cell's_moment_μB": 0, "highest_filled_orbital": {"eV": 0.35, "percent_on_the_guest": 41}, "lowest_empty_orbital": {"eV": 3.39, "percent_on_the_guest": 49}}, "+2": {"nearest_atoms_Å": {"O": [2.04, 2.06, 2.07, 2.08, 2.48]}, "largest_move_of_a_host_atom_Å": 3.13, "the_cell's_moment_μB": 0, "highest_filled_orbital": {"eV": 2.01, "percent_on_the_guest": 60}, "lowest_empty_orbital": {"eV": 3.86, "percent_on_the_guest": 48}}, "0": {"nearest_atoms_Å": {"O": [1.97, 1.99, 2.39], "Li": [2.44]}, "largest_move_of_a_host_atom_Å": 1.34, "the_cell's_moment_μB": 0, "highest_filled_orbital": {"eV": 1.64, "percent_on_the_guest": 49}, "lowest_empty_orbital": {"eV": 4.35, "percent_on_the_guest": 0}}, "-2": {"nearest_atoms_Å": {"O": [2.21, 2.49, 2.57, 2.76], "Li": [2.28, 2.6], "Ta": [2.52, 2.61, 2.68, 2.74]}, "largest_move_of_a_host_atom_Å": 1.01, "the_cell's_moment_μB": 0, "highest_filled_orbital": {"eV": 2.42, "percent_on_the_guest": 26}, "lowest_empty_orbital": {"eV": 4.27, "percent_on_the_guest": 1}}}}, "HSE06": {"moments_and_shares": "Hirshfeld's and Voronoi's, in our DFT code", "by_charge": {"+6": {"nearest_atoms_Å": {"O": [1.9, 1.93, 1.96, 1.98, 1.98, 2.01]}, "largest_move_of_a_host_atom_Å": 3.11, "the_cell's_moment_μB": 2, "moment_on_the_guest_μB": 0.52, "highest_filled_orbital": {"eV": 0.09, "percent_on_the_guest": 15}, "lowest_empty_orbital": {"eV": 1.56, "percent_on_the_guest": 24}}, "+5": {"nearest_atoms_Å": {"O": [1.92, 1.98, 1.98, 2.0, 2.0, 2.03]}, "largest_move_of_a_host_atom_Å": 3.11, "the_cell's_moment_μB": 1, "moment_on_the_guest_μB": 0.33, "highest_filled_orbital": {"eV": 0.16, "percent_on_the_guest": 22}, "lowest_empty_orbital": {"eV": 1.81, "percent_on_the_guest": 30}}, "+4": {"nearest_atoms_Å": {"O": [1.99, 1.99, 2.0, 2.03, 2.03, 2.04]}, "largest_move_of_a_host_atom_Å": 3.12, "the_cell's_moment_μB": 0, "highest_filled_orbital": {"eV": 0.3}, "lowest_empty_orbital": {"eV": 4.8, "percent_on_the_guest": 36}}, "+2": {"nearest_atoms_Å": {"O": [2.03, 2.04, 2.05, 2.05, 2.51]}, "largest_move_of_a_host_atom_Å": 3.13, "the_cell's_moment_μB": 0, "highest_filled_orbital": {"eV": 2.12, "percent_on_the_guest": 52}, "lowest_empty_orbital": {"eV": 5.29, "percent_on_the_guest": 26}}, "0": {"nearest_atoms_Å": {"O": [1.96, 1.96, 2.35], "Li": [2.45]}, "largest_move_of_a_host_atom_Å": 1.33, "the_cell's_moment_μB": 0, "highest_filled_orbital": {"eV": 1.92, "percent_on_the_guest": 40}, "lowest_empty_orbital": {"eV": 5.5, "percent_on_the_guest": 0}}, "-1": {"nearest_atoms_Å": {"O": [1.94, 1.96], "Li": [2.5, 2.5]}, "largest_move_of_a_host_atom_Å": 1.24, "the_cell's_moment_μB": 1, "moment_on_the_guest_μB": 0.06, "highest_filled_orbital": {"eV": 4.29, "percent_on_the_guest": 10}, "lowest_empty_orbital": {"eV": 5.21, "percent_on_the_guest": 8}}, "-2": {"nearest_atoms_Å": {"O": [2.19, 2.48, 2.59], "Li": [2.29, 2.61], "Ta": [2.51, 2.62, 2.69, 2.73]}, "largest_move_of_a_host_atom_Å": 0.99, "the_cell's_moment_μB": 0, "highest_filled_orbital": {"eV": 2.96, "percent_on_the_guest": 23}, "lowest_empty_orbital": {"eV": 5.4, "percent_on_the_guest": 2}}}}, "DD-RSH-CAM": {"moments_and_shares": "Hirshfeld's and Voronoi's, in our DFT code", "by_charge": {"+6": {"nearest_atoms_Å": {"O": [1.94, 1.95, 1.95, 1.95, 1.97, 2.01]}, "largest_move_of_a_host_atom_Å": 3.12, "the_cell's_moment_μB": 2, "moment_on_the_guest_μB": 0.23, "highest_filled_orbital": {"eV": 0.14, "percent_on_the_guest": 16}, "lowest_empty_orbital": {"eV": 3.61, "percent_on_the_guest": 10}}, "+5": {"nearest_atoms_Å": {"O": [1.95, 1.95, 1.97, 1.98, 2.02, 2.02]}, "largest_move_of_a_host_atom_Å": 3.11, "the_cell's_moment_μB": 1, "moment_on_the_guest_μB": 0.13, "highest_filled_orbital": {"eV": 0.18, "percent_on_the_guest": 20}, "lowest_empty_orbital": {"eV": 3.67, "percent_on_the_guest": 12}}, "+4": {"nearest_atoms_Å": {"O": [1.98, 1.98, 1.98, 2.04, 2.04, 2.05]}, "largest_move_of_a_host_atom_Å": 3.12, "the_cell's_moment_μB": 0, "highest_filled_orbital": {"eV": 0.24, "percent_on_the_guest": 26}, "lowest_empty_orbital": {"eV": 6.07}}, "+2": {"nearest_atoms_Å": {"O": [2.05, 2.05, 2.05, 2.06, 2.54]}, "largest_move_of_a_host_atom_Å": 3.13, "the_cell's_moment_μB": 0, "highest_filled_orbital": {"eV": 2.13, "percent_on_the_guest": 53}, "lowest_empty_orbital": {"eV": 6.47, "percent_on_the_guest": 23}}, "0": {"nearest_atoms_Å": {"O": [1.95, 1.96, 2.35], "Li": [2.45]}, "largest_move_of_a_host_atom_Å": 1.32, "the_cell's_moment_μB": 0, "highest_filled_orbital": {"eV": 2.26, "percent_on_the_guest": 42}, "lowest_empty_orbital": {"eV": 6.63, "percent_on_the_guest": 0}}, "-1": {"nearest_atoms_Å": {"O": [1.94, 1.95], "Li": [2.5, 2.51]}, "largest_move_of_a_host_atom_Å": 1.23, "the_cell's_moment_μB": 1, "moment_on_the_guest_μB": 0.05, "highest_filled_orbital": {"eV": 4.76, "percent_on_the_guest": 10}, "lowest_empty_orbital": {"eV": 6.37, "percent_on_the_guest": 8}}, "-2": {"nearest_atoms_Å": {"O": [2.2, 2.5, 2.61], "Li": [2.29, 2.65], "Ta": [2.52, 2.62, 2.7]}, "largest_move_of_a_host_atom_Å": 0.96, "the_cell's_moment_μB": 0, "highest_filled_orbital": {"eV": 3.46, "percent_on_the_guest": 24}, "lowest_empty_orbital": {"eV": 6.52, "percent_on_the_guest": 2}}}}}, "structure": {"host": {"relaxed_in": "r²SCAN", "relaxed_by": "our DFT code", "cell": {"a": 5.137, "c": 13.801}, "sites": [["Li", "6a", 0, 0, 0], ["Ta", "6a", 0, 0, 0.2171], ["O", "18b", 0.0471, 0.3436, 0.286]], "starting_structure": "a measured one from the Crystallography Open Database"}, "defect_in_r²SCAN": {"supercell_vectors_Å": [[5.137, -8.898, 0.0], [-5.137, -8.898, 0.0], [-5.137, -2.966, -9.201]], "the_16_nearest_atoms_from_the_guest_by_charge_Å": {"+6": [["O", 1.69, -0.01, -0.9], ["O", -0.86, -1.51, -0.89], ["O", -1.49, 0.15, 1.27], ["O", 0.62, -1.38, 1.29], ["O", 0.85, 1.3, 1.28], ["O", -0.89, 1.57, -0.91], ["Ta", 0.01, 0.02, 2.9], ["Li", 0.03, 3.03, 0.41], ["Ta", -2.7, 1.61, 0.34], ["Ta", -0.03, -3.16, 0.39], ["Ta", 2.75, 1.57, 0.35], ["O", 1.61, 2.67, -0.95], ["O", -3.14, 0.07, -0.92], ["O", 1.51, -2.76, -0.93], ["Li", -2.59, -1.51, 1.91], ["Li", 2.62, -1.51, 1.92]], "+5": [["O", 1.72, -0.03, -0.9], ["O", 0.6, -1.39, 1.29], ["O", -1.52, 0.12, 1.29], ["O", -0.9, 1.56, -0.9], ["O", 0.84, 1.3, 1.29], ["O", -0.89, -1.6, -0.91], ["Ta", -0.02, 0.0, 2.89], ["Li", 0.01, 3.01, 0.42], ["Ta", 2.72, 1.54, 0.35], ["Ta", -2.71, 1.57, 0.36], ["Ta", -0.07, -3.14, 0.37], ["O", 1.6, 2.67, -0.94], ["O", -3.18, 0.07, -0.93], ["O", 1.52, -2.81, -0.92], ["Li", -2.6, -1.52, 1.9], ["Li", 2.59, -1.53, 1.93]], "+4": [["O", 0.65, -1.4, 1.29], ["O", -1.54, 0.12, 1.31], ["O", 0.85, 1.31, 1.28], ["O", -0.88, -1.6, -0.91], ["O", 1.83, -0.01, -0.93], ["O", -0.9, 1.6, -0.92], ["Ta", 0.0, -0.01, 2.86], ["Li", 0.03, 3.02, 0.41], ["Ta", -2.67, 1.57, 0.34], ["Ta", 2.71, 1.51, 0.32], ["Ta", -0.03, -3.12, 0.37], ["O", 1.61, 2.71, -0.95], ["O", -3.17, 0.07, -0.95], ["O", 1.53, -2.84, -0.95], ["Li", -2.58, -1.53, 1.91], ["Li", 2.6, -1.51, 1.91]], "+2": [["O", 1.82, 0.01, -0.9], ["O", -1.0, 1.59, -0.85], ["O", 0.63, -1.43, 1.36], ["O", -1.59, 0.1, 1.34], ["O", -1.12, -2.0, -0.94], ["O", 0.96, 1.6, 1.86], ["Ta", 2.39, 1.45, 0.54], ["Ta", -0.07, 0.05, 2.85], ["Li", -0.1, 2.97, 0.54], ["Ta", -0.12, -3.09, 0.46], ["Ta", -2.75, 1.48, 0.42], ["O", 1.46, 2.7, -0.8], ["O", 1.45, -2.89, -0.87], ["O", -3.26, -0.01, -0.86], ["Ta", 2.46, -1.63, -1.87], ["O", 0.58, 1.46, -3.19]], "0": [["O", 0.36, -1.24, -1.49], ["O", -0.55, 1.22, 1.47], ["O", 1.84, -0.91, 1.22], ["Li", 1.27, 0.86, -1.89], ["Li", -1.49, -0.92, 1.89], ["Ta", -1.49, 2.18, 0.0], ["Ta", -1.46, -0.71, -2.14], ["Ta", 1.22, -2.43, 0.1], ["O", 0.07, 2.45, -1.33], ["Ta", 1.2, 0.66, 2.47], ["O", -0.46, -2.62, 1.07], ["O", -2.32, 0.9, -1.44], ["O", 2.07, 1.95, 1.15], ["O", -2.39, -2.09, -1.19], ["O", 3.07, 0.71, -1.26], ["O", 0.12, -0.64, 3.37]], "-2": [["O", 1.5, -0.79, 1.42], ["Li", -1.3, -0.53, 1.8], ["O", 0.18, -1.77, -1.74], ["Ta", 1.74, -1.8, -0.31], ["O", -1.97, 1.46, 0.75], ["Li", 1.77, 1.17, -1.5], ["Ta", -0.81, -0.18, -2.47], ["Ta", -0.74, 2.55, -0.38], ["Ta", 1.59, 1.17, 1.89], ["O", -0.29, 1.72, -2.14], ["O", -1.81, -2.01, 0.7], ["O", 0.82, 2.7, 0.78], ["O", -2.56, -0.45, -1.65], ["O", 0.0, 0.95, 3.01], ["O", 2.68, -0.55, -1.62], ["O", 0.67, -3.18, 0.65]]}}}, "notes": {"on all the methods": ["Charges from +6 to −2 were calculated, in a supercell of 80 atoms whose images lie 10.3 Å apart. There, at one mean-value k-point, away from Γ, VASP relaxed 291 defect structures with PBEsol, and then, with r²SCAN, the best at each charge that the defect held. A relaxation stops, often at its first step in the second functional, once it is predicted to gain under 4 meV more in the first or 8 meV in the second (16 after its first step), and that gain is counted. One that runs out of steps may have up to 50 meV left. The size correction (after Kumagai and Oba) uses a static permittivity of 34 to 39 by axis. Of the structures in PBEsol, 216 began from random places, at charges of +6, +5, +4, +3, +2, +1, 0, −1 and −2, and 13 of these came to no usable end. An earlier best structure at each such charge was also relaxed further in PBEsol, towards a tolerance of 0.2 meV. Where PBEsol left other forms near the best there, the lowest few were relaxed in r²SCAN too. Last, six in PBEsol began from the best structure of a nearby charge, which led to a lower state at a charge of +2. That stage, with its finds carried to nearby charges, lowered the first supercell's own state by 0.29 eV at +6, 0.40 eV at +5, 0.32 eV at +4, 0.44 eV at +3, 0.38 eV at +2, 0.20 eV at +1, 0.24 eV at −1 and 0.10 eV at −2. Since the first supercell's size can decide between close structures, four more of them, at charges of 0 and −2, were relaxed in r²SCAN in a larger one too. No clearly lower state came of that.", "Only its likeliest places and some random ones were calculated, so a lower one may have been missed.", "A guest that takes a host atom's site, and leaves that atom between the others, can count as this defect too, but the search often misses such forms. The values aren't compared with those of the two as separate defects, which may cost less.", "At a charge of +6, +5, +4 and +2 it has in effect taken one Li's site in the first supercell, so the atom without a site is the host's.", "Only the nearest neighbours are listed, so longer bonds may be left out.", "Every value leaves out spin–orbit coupling, which in r²SCAN narrows the host's gap by 0.12 eV (3%). It is strong in the 5d shell of Pt, so any level or spin that involves that shell is less sure.", "The host was relaxed with its symmetry kept. On a coarser k-mesh that both codes took, VASP's gap with the supercell's PAW files differs from our DFT code's in HSE06 by −0.098 eV (−1.8%), and in DD-RSH-CAM by −0.198 eV (−3.0%). The conduction-band bottom is set by our DFT code's gap, so depths below it from VASP's cells would change by as much against VASP's own.", "DD-RSH-CAM's share of exact exchange comes from the electronic permittivity in r²SCAN, and wasn't made self-consistent. Fitted to the screening in the random-phase approximation on r²SCAN's bands, its inverse range is 1.42 Å⁻¹.", "The search can still miss a lower structure. In 91 settled defects of a random sample, twelve further random starting structures at each charge that they held lowered the least energy at some Fermi level by over 0.1 eV in 11, in r²SCAN's first supercell. The median of those falls was 0.4 eV (17% of the gap), and the largest 1.9 eV. Counting unstable charges too, 27 of 424 states fell by over 0.1 eV. This record's search had one more round than was tested there, and how often that still misses a structure wasn't measured.", "At a charge of +6, +5, +4, +3, +2, +1, −1 and −2, the search's last stage replaced its earlier state, for a gain of under 0.5 eV. That earlier state could still be the lower in a larger supercell or a hybrid.", "To scale any error here, 0.1 eV is 1.8% of this crystal's gap in HSE06. The tests and other runs of ours that the methods' notes cite mostly used earlier builds of the programs."], "on r²SCAN": ["Aligned by the mean electrostatic potential, HSE06's valence-band top lies 0.72 eV below r²SCAN's, and its conduction-band bottom 0.38 eV above r²SCAN's, whose gap is 4.33 eV with the supercell's settings. Unless it is said below, a deep level stays put while those edges move, so its depth changes by that edge's shift.", "With r²SCAN, VASP also relaxed the states that are stable or nearly so in a larger supercell, of 190 atoms whose images lie 13.7 Å apart, and corrected them likewise. That changed their energies by +0.24 eV at +6, +0.11 eV at +5, −0.03 eV at +4, +0.07 eV at +3, +0.01 eV at +2, −0.08 eV at +1, −0.13 eV at 0, −0.14 eV at −1 and −0.04 eV at −2. The results include those changes, while the structures and the relaxation that follows a capture are the first cell's. Any other charge takes the change of the nearest one that was repeated. Counting from the valence-band top, the first cell alone gave (+6/+5) at 0.70 eV; (+5/+4) at 0.88 eV; (+4/+3) at 3.10 eV; (+3/+2) at 3.18 eV; (+2/0) at 3.43 eV; (0/−2) at 4.70 eV. A still larger cell might move (+6/+5) and (+5/+4) by up to as much again, either way.", "The level (+4/+2) takes more than one electron at once, but there the charge +3 lies 0.04 eV higher, so near that a negative U isn't shown. The level (+2/0) takes more than one electron at once (negative U), and there the charge +1 lies 0.25 eV higher. The level (0/−2) takes more than one electron at once, but there the charge −1 lies 0.03 eV higher, so near that a negative U isn't shown.", "At a charge of +4, it has 6 O at 2.02 to 2.06 Å, and one Li atom has moved 3.1 Å away from it. At a charge of +5, with one unpaired electron and 68% of the atoms' spin on one Pt and one O, it has 6 O at 1.94 to 2.04 Å, and one Li atom has moved 3.1 Å away from it. At a charge of +2, it has 5 O at 2.04 to 2.48 Å, and one Li atom has moved 3.1 Å away from it. At a charge of +6, with two unpaired electrons and 66% of the atoms' spin on one Pt and two O, it has 6 O at 1.91 to 2.02 Å, and one Li atom has moved 3.1 Å away from it. At a charge of 0, it has 3 O at 1.97 to 2.39 Å, and one Li atom has moved 1.3 Å away from it.", "At a charge of 0 the defect can capture a hole from the valence-band top, which frees 3.11 eV. The atoms then rearrange, by 21.1 amu^½ Å in mass-weighted distance, and give 1.44 eV to phonons, so the emission peaks at 1.67 eV. Of that relaxation, 0.39 eV is the correction for the cell's size, mostly for the ions' polarisation beyond it. The motion and its forces are only those within the cell. An atom moves by 1.5 Å or more, even to the nearest copy of the final structure. Any error in HSE06's gap passes into these energies. This capture is at the level (+1/0), 3.11 eV above the valence-band top and 2.33 eV below the conduction-band bottom. That isn't among the levels above, since the state at a charge of +1 misses being stable by 0.25 eV where it comes nearest. In that state, with one unpaired electron and 70% of the atoms' spin on one Pt, it has 3 O at 2.01 to 2.37 Å, and one Li atom has moved 3.0 Å away from it. One pair of parabolas doesn't describe so long a move, so the phonons' energy, the Huang–Rhys factor and the barrier can't be trusted. This isn't the light of a transition within Pt's own d or f shells, which wasn't calculated. The hole is taken from its band's edge, though by this method it first traps itself in this crystal, by 0.79 eV, which would lower the zero-phonon line by as much. In our tests of an earlier version of this method in GaN, emission peaks were 0.15 to 0.9 eV too low, or 4 to 26% of its gap.", "Where Pt has a partly filled d or f shell, its levels are less sure, since r²SCAN misplaces such a shell. At a charge of +6 the correction for the cell's size is 3.0 eV. It takes the charge as a point, and hasn't been tested here at so high a charge, so what rests on that state is less sure than usual. The search stops at a charge of +6, though the defect may have more electrons to lose. So a level may be missing, and the formation energy too high where the Fermi level is low.", "With the Fermi level less than 2.03 eV above the valence-band top its energy is below zero, so it would form until it had pushed the Fermi level back.", "The size correction reaches 3.0 eV in the first supercell, so the energy at a charge of +6, +5 and +4 is less sure. The level (+6/+5) lies inside r²SCAN's own valence band, and would leave the gap if it moved with that edge to HSE06's. By this method, the last hole at a charge of +6 and +5 is bound hardly more deeply, if at all, than one that traps itself in the perfect crystal, which gains 0.79 eV with its self-interaction avoided. So it may belong or pass to the host, and those charges may not be stable. The charge +5 is stable by only 0.09 eV, which is within this method's error, so it may not be stable at all. Its structure at a charge of −2 isn't described here, and may differ by bonds that are broken or made. In such a compound of Ta, HSE06's gap may be too wide as well as too narrow, and the levels' depths err with it. The edges' error also passes into the formation energies of charged states, and of those with a shallow or localised carrier.", "The chemical potentials rest on energies at 0 K in r²SCAN, by our DFT code, of the elements, the host and any competing phases, each relaxed within its symmetry and searched for lower magnetic states in small cells. Those phases were picked from lists of known and predicted crystals by earlier calculations and learned potentials' estimates, so one may have been missed. Unmeasured cells that seem to be only the host with a little of the guest weren't counted."], "on HSE06": ["Our DFT code then relaxed the perfect cell and nine of the defect's structures in HSE06, on the same lattice. The perfect cell's atoms moved by up to 0.02 Å, which gained 0.08 eV, and the defect's structures were given the same moves beforehand. The valence-band top and the gap of 5.43 eV are HSE06's by our DFT code for the crystal's own cell, whose atoms were relaxed likewise, but on a k-mesh and with its symmetry kept. That narrowed the gap by 0.01 eV.", "At each structure's end our DFT code searched for a lower electronic state, with the net spin free. The atoms were held in that search, so it can miss a state that is lower only once they have moved. For the states that count it found none more than 0.03 eV lower.", "With r²SCAN, VASP also relaxed the states that are stable or nearly so in a larger supercell, of 190 atoms whose images lie 13.7 Å apart, and corrected them likewise. That changed their energies by +0.24 eV at +6, +0.11 eV at +5, −0.03 eV at +4, +0.07 eV at +3, +0.01 eV at +2, −0.08 eV at +1, −0.13 eV at 0, −0.14 eV at −1 and −0.04 eV at −2. HSE06 wasn't run in that cell, and its energies at those charges are given the same changes. A still larger cell might move a level by up to as much again, either way. Any other charge takes the change of the nearest one that was repeated.", "As the Fermi level rises through the gap, the defect's charge goes from +6 to +5, then +4, then +2, then 0, then −1, then −2. (+6/+5) lies 0.30 eV above the valence-band top and 5.13 eV below the conduction-band bottom. (+5/+4) lies 0.50 eV above the valence-band top and 4.92 eV below the conduction-band bottom. (+4/+2) lies 3.18 eV above the valence-band top and 2.25 eV below the conduction-band bottom. It takes more than one electron at once, but there the charge +3 lies 0.09 eV higher, so near that a negative U isn't shown. (+2/0) lies 3.42 eV above the valence-band top and 2.01 eV below the conduction-band bottom. It takes more than one electron at once (negative U), and there the charge +1 lies 0.29 eV higher. (0/−1) lies 4.91 eV above the valence-band top and 0.52 eV below the conduction-band bottom. (−1/−2) lies 4.99 eV above the valence-band top and 0.44 eV below the conduction-band bottom.", "Counting from the valence-band top, the study from r²SCAN's energies, in HSE06's gap of 5.44 eV on r²SCAN's structure, has (+6/+5) at 0.56 eV; (+5/+4) at 0.74 eV; (+4/+2) at 3.17 eV; (+2/0) at 3.36 eV; (0/−2) at 4.74 eV.", "At a charge of +4, it has 6 O at 1.99 to 2.04 Å, and one Li atom has moved 3.1 Å away from it. At a charge of +5, with one unpaired electron and 80% of the atoms' spin on one O and one Pt, it has 6 O at 1.92 to 2.03 Å, and one Li atom has moved 3.1 Å away from it. At a charge of +6, with two unpaired electrons and 81% of the atoms' spin on two O and one Pt, it has 6 O at 1.90 to 2.01 Å, and one Li atom has moved 3.1 Å away from it. At a charge of +2, it has 4 O at 2.04 Å, and one Li atom has moved 3.1 Å away from it. At a charge of 0, it has 3 O at 1.96 to 2.35 Å, and one Li atom has moved 1.3 Å away from it.", "The defect's own relaxation in HSE06 gained 0.13 eV at +6, 0.09 eV at +5, 0.06 eV at +4, 0.05 eV at +3, 0.04 eV at +2, 0.04 eV at +1, 0.04 eV at 0, 0.04 eV at −1 and 0.03 eV at −2.", "The following capture's numbers are only for information, and aren't settled, since one of its two states isn't counted as stable. At a charge of +2 the defect can capture a hole from the valence-band top, which frees 3.09 eV. The atoms then move, by 3.6 amu^½ Å in mass-weighted distance, and give 1.48 eV to phonons, so the emission peaks at 1.61 eV. Of that relaxation, 0.42 eV is the correction for the cell's size, mostly for the ions' polarisation beyond it. The motion and its forces are only those within the cell. By the forces that set off that motion, the phonons' mean energy is 48 meV, and so the Huang–Rhys factor is 31. That makes the band 0.63 eV wide at half its height in the cold, and 0.73 eV at 300 K. The two states' parabolas cross 0.44 eV up, which is the classical barrier to capture without light. Any error in HSE06's gap passes into these energies. This capture is at the level (+3/+2), 3.09 eV above the valence-band top and 2.33 eV below the conduction-band bottom. That isn't among the levels above, since the state at a charge of +3 misses being stable by 0.09 eV where it comes nearest. In that state, with one unpaired electron and 61% of the atoms' spin on one Pt, it has 6 O at 2.02 to 2.27 Å, and one Li atom has moved 3.1 Å away from it.", "Where Pt has a partly filled d or f shell, its levels are less sure, since its starting structures and spins come from semilocal functionals, and a hybrid too can misplace such a shell. That near the valence-band top, and at so high a charge, (+6/+5) may not lie in the gap at all, given the error of the correction for the cell's size. At a charge of +6 the correction for the cell's size is 1.1 eV. It takes the charge as a point, and hasn't been tested here at so high a charge, so what rests on that state is less sure than usual. The search stops at a charge of +6, though the defect may have more electrons to lose. So a level may be missing where the Fermi level is low.", "The charges +5 and −1 are stable by 0.10 eV at most, which is within this method's error, so they may not all be stable. In the study in r²SCAN, the last hole at a charge of +6 and +5 is bound hardly more deeply, if at all, than one that traps itself in the perfect crystal, which gains 0.79 eV with its self-interaction avoided. So it may belong or pass to the host, and those charges may not be stable. In such a compound of Ta, HSE06's gap may be too wide as well as too narrow, and the levels' depths err with it.", "The search can miss holes that are trapped on separate anions, and the hybrid was given a further start for them only where its notes say so, on one choice of atoms. So a state with several holes may lie lower than any here, by some tenths of an eV or more, which would move or add levels on the valence band's side."], "on DD-RSH-CAM": ["Our DFT code then relaxed the perfect cell and nine of the defect's structures in DD-RSH-CAM, on the same lattice. The perfect cell's atoms moved by up to 0.04 Å, which gained 0.30 eV, and the defect's structures were given the same moves beforehand. The valence-band top and the gap of 6.54 eV are DD-RSH-CAM's by our DFT code for the crystal's own cell, whose atoms were relaxed likewise, but on a k-mesh and with its symmetry kept. That narrowed the gap by 0.01 eV. DD-RSH-CAM's share of exact exchange falls from 100% at short range to 22% at long range, which is the inverse of the crystal's electronic permittivity, and is half way between at 0.3 Å. Where a band edge is made of d levels whose shell isn't full, DD-RSH-CAM's gap can be far too wide: by 1 to 3 eV in the monoxides from MnO to NiO (Liu et al., 2020, J. Phys.: Condens. Matter 32, 015502). In our tests it is 0.7 eV too wide in TiO₂, whose shell is empty, and in LiCoO₂, whose cobalt has no moment, it is 6.5 eV where HSE06 gives 4.2.", "At each structure's end our DFT code searched for a lower electronic state, with the net spin free. The atoms were held in that search, so it can miss a state that is lower only once they have moved. For the states that count it found none more than 0.03 eV lower.", "With r²SCAN, VASP also relaxed the states that are stable or nearly so in a larger supercell, of 190 atoms whose images lie 13.7 Å apart, and corrected them likewise. That changed their energies by +0.24 eV at +6, +0.11 eV at +5, −0.03 eV at +4, +0.07 eV at +3, +0.01 eV at +2, −0.08 eV at +1, −0.13 eV at 0, −0.14 eV at −1 and −0.04 eV at −2. DD-RSH-CAM wasn't run in that cell, and its energies at those charges are given the same changes. A still larger cell might move a level by up to as much again, either way. Any other charge takes the change of the nearest one that was repeated.", "As the Fermi level rises through the gap, the defect's charge goes from +6 to +5, then +4, then +2, then 0, then −1, then −2. (+6/+5) lies 1.16 eV above the valence-band top and 5.38 eV below the conduction-band bottom. (+5/+4) lies 1.29 eV above the valence-band top and 5.25 eV below the conduction-band bottom. (+4/+2) lies 3.89 eV above the valence-band top and 2.65 eV below the conduction-band bottom. It takes more than one electron at once, but there the charge +3 lies 0.04 eV higher, so near that a negative U isn't shown. (+2/0) lies 4.20 eV above the valence-band top and 2.34 eV below the conduction-band bottom. It takes more than one electron at once (negative U), and there the charge +1 lies 0.14 eV higher. (0/−1) lies 5.70 eV above the valence-band top and 0.84 eV below the conduction-band bottom. (−1/−2) lies 5.90 eV above the valence-band top and 0.64 eV below the conduction-band bottom.", "Counting from the valence-band top, the study from r²SCAN's energies, in HSE06's gap of 5.4 eV, has (+6/+5) at 0.56 eV; (+5/+4) at 0.74 eV; (+4/+2) at 3.17 eV; (+2/0) at 3.36 eV; (0/−2) at 4.74 eV. That puts (+6/+5) 4.88 eV, (+5/+4) 4.70 eV, (+4/+2) 2.27 eV, (+2/0) 2.08 eV and (0/−2) 0.69 eV below HSE06's conduction-band bottom.", "At a charge of +4, it has 6 O at 1.98 to 2.05 Å, and one Li atom has moved 3.1 Å away from it. At a charge of +5, with one unpaired electron and 75% of the atoms' spin on one O, it has 6 O at 1.95 to 2.02 Å, and one Li atom has moved 3.1 Å away from it. At a charge of +6, with two unpaired electrons and 77% of the atoms' spin on two O, it has 6 O at 1.94 to 2.01 Å, and one Li atom has moved 3.1 Å away from it. At a charge of +2, it has 4 O at 2.05 Å, and one Li atom has moved 3.1 Å away from it. At a charge of 0, it has 3 O at 1.95 to 2.35 Å, and one Li atom has moved 1.3 Å away from it.", "The defect's own relaxation in DD-RSH-CAM gained 0.37 eV at +6, 0.29 eV at +5, 0.15 eV at +4, 0.10 eV at +3, 0.10 eV at +2, 0.08 eV at +1, 0.10 eV at 0, 0.10 eV at −1 and 0.09 eV at −2.", "The following capture's numbers are only for information, and aren't settled, since one of its two states isn't counted as stable. At a charge of +2 the defect can capture a hole from the valence-band top, which frees 3.85 eV. The atoms then move, by 3.5 amu^½ Å in mass-weighted distance, and give 1.63 eV to phonons, so the emission peaks at 2.23 eV. Of that relaxation, 0.44 eV is the correction for the cell's size, mostly for the ions' polarisation beyond it. The motion and its forces are only those within the cell. By the forces that set off that motion, the phonons' mean energy is 52 meV, and so the Huang–Rhys factor is 31. That makes the band 0.69 eV wide at half its height in the cold, and 0.78 eV at 300 K. The two states' parabolas cross 0.76 eV up, which is the classical barrier to capture without light. Any error in DD-RSH-CAM's gap passes into these energies. This capture is at the level (+3/+2), 3.85 eV above the valence-band top and 2.69 eV below the conduction-band bottom. That isn't among the levels above, since the state at a charge of +3 misses being stable by 0.04 eV where it comes nearest. In that state, with one unpaired electron and 62% of the atoms' spin on one Pt, it has 6 O at 2.01 to 2.30 Å, and one Li atom has moved 3.1 Å away from it.", "Where Pt has a partly filled d or f shell, its levels are less sure, since its starting structures and spins come from semilocal functionals, and a hybrid too can misplace such a shell. At a charge of +6 the correction for the cell's size is 1.0 eV. It takes the charge as a point, and hasn't been tested here at so high a charge, so what rests on that state is less sure than usual. The search stops at a charge of +6, though the defect may have more electrons to lose. So a level may be missing where the Fermi level is low.", "The charges +5 and −1 are stable by 0.10 eV at most, which is within this method's error, so they may not all be stable. In the study in r²SCAN, the last hole at a charge of +6 and +5 is bound hardly more deeply, if at all, than one that traps itself in the perfect crystal, which gains 0.79 eV with its self-interaction avoided. So it may belong or pass to the host, and those charges may not be stable.", "The search can miss holes that are trapped on separate anions, and the hybrid was given a further start for them only where its notes say so, on one choice of atoms. So a state with several holes may lie lower than any here, by some tenths of an eV or more, which would move or add levels on the valence band's side."]}, "run_times": ["HSE06 single point, with a search for lower states, in our DFT code, 2 runs (80 to 81 atoms): 482 to 665 s each on 8 vCPUs (AMD EPYC, Intel Xeon).", "HSE06 relaxation, with a search for lower states, in our DFT code, 11 runs (80 to 81 atoms): 239 to 1,854 s each on 8 vCPUs (AMD EPYC, Intel Xeon).", "HSE06 band edges of the host in our DFT code (10 atoms): 16 s on 16 vCPUs (AMD EPYC).", "HSE06 relaxation of the host's own cell in our DFT code (10 atoms): 72 s on 8 vCPUs (Intel Xeon).", "HSE06 band edges of the host in our DFT code (10 atoms): 183 s on 8 vCPUs (Intel Xeon).", "DD-RSH-CAM single point, with a search for lower states, in our DFT code, 2 runs (80 to 81 atoms): 613 to 1,767 s each on 8 vCPUs (AMD EPYC, Intel Xeon).", "DD-RSH-CAM relaxation, with a search for lower states, in our DFT code, 11 runs (80 to 81 atoms): 610 to 4,889 s each on 8 vCPUs (AMD EPYC, Intel Xeon).", "DD-RSH-CAM band edges of the host in our DFT code (10 atoms): 32 s on 16 vCPUs (AMD EPYC).", "DD-RSH-CAM relaxation of the host's own cell in our DFT code (10 atoms): 115 s on 8 vCPUs (AMD EPYC).", "DD-RSH-CAM band edges of the host in our DFT code (10 atoms): 120 s on 8 vCPUs (AMD EPYC).", "HSE06 single point of a reference in our DFT code (1 atoms): 17 s on 8 vCPUs (AMD EPYC).", "r²SCAN single point, with a search for lower states, in our DFT code, 7 runs (80 to 81 atoms): 50 to 428 s each on 8 vCPUs (AMD EPYC, Intel Xeon).", "r²SCAN single point of a reference in our DFT code (1 atoms): 3 s on 8 vCPUs (AMD EPYC).", "G₀W₀ of the host in our DFT code (10 atoms): 8 s on 16 vCPUs (AMD EPYC).", "G₀W₀ of a doped supercell in our DFT code, 3 runs (81 atoms): 77 to 231 s each on 16 vCPUs (Intel Xeon)."]}